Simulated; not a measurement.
{"formula": "Sr2Bi2O2Te3", "space_group": "C2/m", "property": "refractive index and optical absorption", "method": {"name": "r²SCAN with spin–orbit coupling, by independent particles, with the shift that would give HSE06's gap without the coupling, and without excitons, local fields or phonons", "program": "dft", "known_error": "In our tests it missed 15 measured gaps of compounds of Tl, Pb or Bi by 0.4 eV on average, mostly too low, and eight refractive indices were 4% too high."}, "notes": ["Each transition is smeared by 0.1 eV, which limits how well an onset is placed.", "The remaining notes are on the crystal's structure and ground state.", "Without spin–orbit coupling, the gap in r²SCAN+rVV10 of a compound of Pb, Bi or Po can be far wider than the real one, as it is in PbTe and Bi₂Te₃.", "With spin–orbit coupling a gap in r²SCAN+rVV10 is usually too narrow, so it needn't be nearer the real one than the gap without."], "structure": {"cell": {"a": 14.221, "b": 4.276, "c": 9.644, "beta": 121.12}, "sites": [["Sr", "4i", 0.1212, 0, 0.4098], ["Bi", "4i", 0.3101, 0, 0.8599], ["O", "4i", 0.3119, 0, 0.6419], ["Te", "2a", 0, 0, 0], ["Te", "4i", 0.3726, 0, 0.2793]], "relaxed_in": "r²SCAN+rVV10", "starting_structure": "a calculated one, made by putting other elements into a structure from the Materials Project or the Crystallography Open Database and relaxing it with the learned potential PET-OMat"}, "values": {"refractive_index_at_long_wavelengths": 3.72, "electronic_permittivity": 14.5, "refractive_index_at_589_nm": 4.12, "refractive_index_at_589_nm_by_polarisation": {"along b": 4.32, "at 23° from c": 2.82, "at 54° from a": 5.14}, "birefringence_at_long_wavelengths": 1.791, "birefringence_at_589_nm": 2.311, "abbe_number": null, "onset_of_direct_absorption_at_1_per_μm_eV": 0.93, "onset_above_band_gap_eV": 0.05, "onset_of_direct_absorption_at_10_per_μm_eV": 1.43, "direct_absorption_at_589_nm_per_μm": 58, "efficiency_of_an_ideal_solar_cell_0.5_μm_thick_by_direct_absorption_percent": 27.1}, "ground_state": {"method": "r²SCAN+rVV10", "program": "dft", "energy_above_hull_meV_per_atom": 0, "magnetic_order": "none"}, "notes_on_the_results": {"notes": ["Every transition is moved up by 0.16 eV, which without the coupling would make the least direct gap 1.63 eV, as in HSE06. The coupling narrows r²SCAN's least direct gap by 0.76 eV, to 0.71 eV, which the shift makes 0.87 eV. The band gap is taken as 0.87 eV too, since the change in r²SCAN's would leave the one in HSE06 at 0.89 eV, above that direct gap.", "Some polarisation reaches 1 per μm at 0.87 eV, and at 1.46 eV all of them do, a spread of 0.58 eV. The first polarisation lies along b and the last along c, 90° apart.", "Up to 8 eV, the mean ε₂, smoothed, has peaks of 24 at 2.1 eV and 5.7 at 6.4 eV.", "Light of 589 nm lies above the direct gap, so the index there is the real part of a complex one, which we haven't tested and which can change fast with the wavelength. The mean index doesn't rise from 656 nm to 486, where it is 4.74 and 2.90, so it has no Abbe number.", "The mean indices, the absorption, its onsets and the efficiency are from n and k averaged over the three principal polarisations, whose permittivities are the eigenvalues of the complex tensor. The electronic permittivity is the mean of those eigenvalues in the static limit, and so needn't be the mean index squared. At 589 nm the three polarisations have indices of 2.74, 4.32 and 5.29, and coefficients 4πk/λ of 7.1, 82 and 86 per μm. The principal polarisations aren't all linear here, so their indices differ from those of linear ones, which give the birefringence. The onsets that are given for single polarisations are for linear ones, which needn't be these. Where the polarisations differ much, a real film or powder can be far from their mean, depending on its grains' size and orientation.", "Sunlight (AM1.5G) offers 52.1 mA/cm² above the band gap of 0.87 eV, of which a film 500 nm thick on a mirror, with no reflection at its front, absorbs 50.1. With only the radiative loss of a perfect absorber with that gap, a film's efficiency would be 27.1%.", "Without the coupling, by the same functional and shift, absorption would reach 1 per μm at 1.74 eV, which is 0.50 eV above its band gap of 1.24 eV; the spread between polarisations would be 0.36 eV; at 589 nm the absorption would be 28 per μm and the index 5.01; a film's efficiency would be 19.1%."]}, "run_times": {"this_property": ["r²SCAN single point, 2 runs (9 atoms): 11 s (48 k-points) and 17 s (189 k-points) on 4 vCPUs (AMD EPYC).", "r²SCAN single point with band energies, 3 runs (9 atoms, 48 k-points): from 16 s (bands at 30 k-points) to 20 s (bands at 57 k-points) on 4 vCPUs (AMD EPYC), summing to 56 s.", "HSE06 single point with band energies (9 atoms, 81 k-points, bands at 9 k-points): 33 s on 16 vCPUs (AMD EPYC).", "r²SCAN+SOC single point with band energies (9 atoms, 48 k-points, with a search for the band edges over many further k-points): 18 s on 16 vCPUs (AMD EPYC).", "r²SCAN+SOC single point with independent-particle optics (9 atoms, 189 k-points, 1,512-point k-mesh for the optics, 112 empty bands): 39 min on 16 vCPUs (AMD EPYC).", "r²SCAN single point with independent-particle optics (9 atoms, 189 k-points, 1,512-point k-mesh for the optics, 56 empty bands): 1.8 min on 16 vCPUs (AMD EPYC).", "r²SCAN single point with independent-particle optics (9 atoms, 81 k-points, 56 empty bands): 7.4 min on 4 vCPUs (AMD EPYC).", "Together these used 12 vCPU-hours."]}}